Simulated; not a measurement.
{"formula": "BaCuF4", "space_group": "Cmc2_1", "property": "spontaneous polarisation and its reversal", "method": {"name": "r²SCAN, by the Berry phase along a path from a relaxed non-polar structure, at 0 K", "program": "The DFT code, with our own scripts for that structure, the path, the branch and the barrier", "known_error": "In our tests on 22 ferroelectric phases, the polarisation at 0 K was typically 28% from the one measured at finite temperature and usually too high, by half or more in all five with barriers under 5 meV per atom. At worst it was 6.6 times the measured one in SrBi₂Ta₂O₉ and 3.5 times in Sn₂P₂S₆, or 1.9 and 2.3 times other published values, which we took up only after seeing those misses. No measurement tests the barrier or the field."}, "notes": ["The polarisation is the change from the reference, a non-polar structure halfway to the reversed crystal, on the one branch that the Berry phase follows over 7 points of a path from there to the crystal, which are interpolated and not relaxed. It is the charge that this route carries, and one that moves other atoms, or turns whole molecules, can give another size or the opposite sign.", "The reference was relaxed with its symmetry held, and is given with its own axes, origin and order of sites.", "The reference is the top of the path. Another route could be easier.", "The ideal field comes from the path's steepest slope of the energy against the polarisation, with the whole crystal turning over at once. Real crystals switch at far lower fields, by moving the walls between domains, if they don't break down first.", "The remaining notes are on the crystal's structure and ground state.", "r²SCAN can choose the wrong magnetic order, or give one to a crystal that really has none."], "caution": "The crystal's structure or ground state is in some doubt; see the notes after the results.", "values": {"spontaneous_polarisation_μC_per_cm2": 3.1, "switching_barrier_upper_bound_meV_per_atom": 2.6, "polar_well_depth_upper_bound_meV_per_atom": 2.6, "ideal_switching_field_upper_bound_MV_per_cm": 15.1, "its_components_along_the_axes_μC_per_cm2": {"c": -3.1}, "quanta_between_branches_μC_per_cm2": {"c": 50.9}, "shifts_along_the_polarisation_Å": {"Ba": 0.11, "Cu": -0.02, "F1": 0.0, "F2": 0.15, "F3": 0.12, "F4": -0.28}, "reference_band_gap_eV": 1.18, "reference_energy_above_the_crystal_meV_per_atom": 2.6, "reference_structure": {"space_group": "Cmcm", "cell": {"a": 4.527, "b": 13.748, "c": 5.495}, "sites": [["Ba", "4c", 0, 0.3669, 0.25], ["Cu", "4c", 0, 0.0971, 0.25], ["F", "4a", 0, 0, 0], ["F", "4c", 0, 0.5735, 0.25], ["F", "8f", 0, 0.1908, 0.0015]]}}, "structure": {"cell": {"a": 4.537, "b": 13.866, "c": 5.481}, "sites": [["Ba", "4a", 0, 0.1339, 0], ["Cu", "4a", 0, 0.4059, 0.023], ["F", "4a", 0, 0.0715, 0.5188], ["F", "4a", 0, 0.3008, 0.2398], ["F", "4a", 0, 0.3243, 0.7488], ["F", "4a", 0, 0.4813, 0.3206]], "relaxed_in": "r²SCAN", "starting_structure": "a measured one from the Crystallography Open Database"}, "ground_state": {"method": "r²SCAN", "program": "dft", "energy_above_hull_meV_per_atom": 0, "magnetic_order": "antiferromagnetic"}, "notes_on_the_results": {"notes": ["The shifts of the crystal's sites run from the reference to the crystal, and are measured from the mean of the F atoms. The largest shift in any direction is 0.38 Å, of F.", "The path has a gap at every point that was calculated.", "The remaining notes are on the crystal's structure and ground state.", "Learned potentials relaxed some other structures of this formula and put them higher, and DFT didn't calculate them, so one may still be lower.", "Without a U, the gap in r²SCAN of a compound with moments on an open d shell can be several times too narrow."]}, "run_times": {"this_property": ["r²SCAN relaxation (24 atoms, 36 k-points, spin-polarised, 8 steps): 2.8 min on 16 vCPUs (Intel Xeon).", "r²SCAN single point (24 atoms, 120 k-points, spin-polarised): 34 s on 16 vCPUs (AMD EPYC).", "r²SCAN single point with band energies, 3 runs (24 atoms, 120 k-points, spin-polarised): from 40 s (bands at 75 k-points) to 68 s (bands at 46 k-points) on 16 vCPUs (AMD EPYC), summing to 2.6 min.", "r²SCAN single point with Berry-phase polarisation, 7 runs (24 atoms, 60 k-points, spin-polarised): 51 s to 2.2 min each on 16 vCPUs, summing to 8.3 min.", "Together these used 3.8 vCPU-hours."]}}